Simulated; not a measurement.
{"formula": "Tl2Cu3RuF12", "space_group": "C2/m", "property": "band gap", "method": {"name": "HSE06, without phonons or spin–orbit coupling", "program": "dft", "known_error": "In our tests on 44 magnetic insulators of 3d metals, HSE06 missed the measured gap, mostly an edge of absorption, by 0.7 eV on average, and was usually too wide."}, "notes": ["The least direct gap is taken within one spin.", "Spin–orbit coupling, which is left out, may change this gap.", "Coordinates of k are in the reciprocal axes of the conventional cell.", "The remaining notes are on the crystal's structure and ground state.", "The magnetic orders were compared without spin–orbit coupling, which is strong on Ru, and can change which is lowest.", "r²SCAN can choose the wrong magnetic order, or give one to a crystal that really has none."], "values": {"band_gap_eV": 2.48, "gap_type": "indirect", "valence_top_at": "zone-boundary point k = (0.5, 0.5, 0)", "conduction_bottom_at": "zone-boundary point k = (0, 0, 0.5)", "least_direct_gap_eV": 2.56, "least_direct_gap_at": "zone-boundary point k = (0.5, 0.5, 0)", "band_gap_with_spin_orbit_eV": null}, "structure": {"cell": {"a": 12.132, "b": 7.094, "c": 7.777, "beta": 122.11}, "sites": [["Tl", "4i", 0.3631, 0, 0.6961], ["Cu", "2a", 0, 0, 0], ["Cu", "4e", 0.25, 0.25, 0], ["Ru", "2c", 0, 0, 0.5], ["F", "4i", 0.0809, 0, 0.3411], ["F", "4i", 0.3173, 0, 0.0426], ["F", "8j", 0.1233, 0.1939, 0.0638], ["F", "8j", 0.1225, 0.1945, 0.6591]], "relaxed_in": "r²SCAN", "starting_structure": "a calculated one from the Alexandria database"}, "ground_state": {"method": "r²SCAN", "program": "dft", "energy_above_hull_meV_per_atom": 19, "band_gap_eV": 0.43, "band_gap_with_spin_orbit_eV": 0.43, "magnetic_order": "ferrimagnetic"}, "notes_on_the_results": {"notes": ["Both edges belong to the minority spin.", "HSE06 with spin–orbit coupling isn't set up here for magnets. The change that the coupling makes in r²SCAN would leave a gap of 2.48 eV, but what it does to this partly filled shell there needn't hold in HSE06.", "The remaining notes are on the crystal's structure and ground state.", "The crystal's relaxation began in space group R-3m with 18 atoms in the primitive cell, and didn't keep that symmetry."]}, "run_times": {"this_property": ["HSE06 single point with band energies (18 atoms, 3×3×3 k-mesh, bands at 5 k-points, spin-polarised): 1.9 min on 16 vCPUs (Intel Xeon)."]}}